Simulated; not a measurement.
{"molecule": "RhCl2", "what": "The cross section and rate for the ionisation of rhodium dichloride by electrons, with its polarisability, in the gas", "formula": "Cl2Rh", "about": "Each species is calculated as one molecule in vacuum, in its lowest form found. Molecules are chosen to fill series, and some have never been made.", "series": ["The ions of MCl2, in the gas", "The ions of RhClX, in the gas", "The ions of RhX2, in the gas", "The ions of RhH₂₋ₙClₙ, in the gas", "The ions of RhMe₂₋ₙClₙ, in the gas", "The ions of RhF₂₋ₙClₙ, in the gas", "The ions of RhClₙ, in the gas", "The ions of RhCl₂₋ₙBrₙ, in the gas", "The ions of RhCl₂₋ₙ(NH2)ₙ, in the gas", "The ions of RhCl₂₋ₙ(OH)ₙ, in the gas"], "method": {"structure": "The lowest form found of the neutral, a quartet, from starts that the learned potential OrbMol-v2 proposed. It was relaxed in ωB97X-D3(BJ), in PySCF.", "cross_section": "The binary-encounter-Bethe (BEB) model of Kim and Rudd (Phys. Rev. A 50, 3954), a formula with no fitted constant, on the binding and kinetic energies of Hartree–Fock orbitals from PySCF 2.15.1. Those are in def2-TZVP. The level with the largest share (46%) of the orbital that ωB97X-D3(BJ)'s ion lacks is moved to ωB97M-V's vertical ionisation energy, as is any that lies above that, and the others keep Hartree–Fock's energies, which are often too deep. The rates depend strongly on those levels, so they're rougher than the peak. It's the total over all the ions that a collision gives, but leaves out excitation followed by autoionisation. Orbitals of like energies are listed together. Atoms beyond Ne have that basis uncontracted, and SBKJC core potentials, after Huo and Kim (Chem. Phys. Lett. 319, 576). Ionisation from those cores is left out.", "on_G₀W₀'s_levels": "The same sum, on ωB97X-D3(BJ)'s orbitals in that basis, with their binding energies from PySCF's G₀W₀ (density-fitted, by analytic continuation), and with no level moved. Each estimates a band of the photoelectron spectrum, without spin–orbit coupling, though beyond about 20 eV a real band often breaks up into satellites. Levels that DFT puts deeper than 40 eV only keep DFT's energies, and are marked so. A level's make-up is Löwdin's, in the free atoms' orbitals. Each spin has levels of its own, which only roughly stand for the ion's multiplets.", "dipole_and_polarisability": "ωB97M-V without its VV10 term, in PySCF, with all electrons in x2c-TZVPPall and diffuse functions. The polarisability is the electronic part alone, from the dipole in small static fields."}, "checks_against_measurements": ["On 1 measured peak cross section of a transition metal's compound, BEB on Hartree–Fock's levels is off by 0.30 Å² (2.0%), but that is too few to judge. BEB on G₀W₀'s levels is off by 9.7%.", "The rates, and the cross sections away from the peak, aren't checked.", "On 23 measured first photoelectron bands of transition metals' compounds (mostly closed shells), G₀W₀ is off by a mean of 0.25 eV (2.6%) and at most 0.7 eV, which passes the limit of 5% that was set beforehand. Their deeper levels aren't checked.", "On 16 measured polarisabilities (of hydrides, halides, three metallocenes and OsO4), ωB97M-V is off by a mean of 0.31 Å³ (3.6%), which passes the limit of 6% that was set beforehand, as do its trends. It had no case like this one, so this counts as unchecked."], "vertical_ionisation_energy_eV": {"ωB97M-V": 10.41, "PBE0-D3(BJ)": 10.0, "r²SCAN-D4": 9.66, "B2GP-PLYP-D3(BJ)": 9.89, "CCSD(T)": 10.14}, "Hartree–Fock_orbitals_[binding_eV,kinetic_eV,electrons]": [[11.8, 34.2, 4], [12.3, 22.0, 2], [12.6, 34.8, 1], [12.7, 22.2, 2], [13.0, 26.0, 2], [15.2, 28.3, 1], [15.4, 66.5, 2, "moved to the ionisation energy"], [16.9, 77.9, 2], [18.4, 74.3, 2], [18.5, 60.9, 1], [28.9, 15.5, 3], [29.4, 16.3, 1], [65.0, 65.7, 3], [71.4, 65.4, 3], [103.3, 43.6, 1], [108.4, 43.3, 1]], "BEB_cross_section_Å²": {"12 eV": 0.145, "15 eV": 1.6, "20 eV": 4.21, "30 eV": 7.64, "50 eV": 10.4, "70 eV": 11.0, "100 eV": 10.7, "200 eV": 8.54, "500 eV": 5.07, "1000 eV": 3.09}, "its_peak": {"eV": 74, "Å²": 11.0}, "BEB_rate_coefficient_for_Maxwellian_electrons_m³_per_s": {"kT = 2 eV": {"value": 2.1e-16, "with_the_methods'_highest_and_lowest_ionisation_energies": [2.1e-16, 2.4e-16]}, "kT = 3 eV": {"value": 2e-15, "with_the_methods'_highest_and_lowest_ionisation_energies": [2e-15, 2.2e-15]}, "kT = 5 eV": {"value": 1.4e-14, "with_the_methods'_highest_and_lowest_ionisation_energies": [1.4e-14, 1.5e-14]}, "kT = 10 eV": {"value": 7.7e-14, "with_the_methods'_highest_and_lowest_ionisation_energies": [7.7e-14, 7.9e-14]}}, "on_G₀W₀'s_levels": {"G₀W₀_levels_[binding_eV,kinetic_eV,electrons,make-up]": [[10.4, 70.0, 2, "89% Rh 4d"], [10.9, 44.9, 2, "75% Cl 3p, 25% Rh 4d"], [10.9, 45.9, 1, "38% Rh 4d, 38% Cl 3p"], [11.6, 22.4, 2, "99% Cl 3p"], [12.1, 76.1, 2, "99% Rh 4d"], [12.3, 22.9, 2, "99% Cl 3p"], [12.3, 26.5, 1, "98% Cl 3p"], [12.5, 33.9, 2, "67% Cl 3p, 33% Rh 4d"], [12.7, 26.4, 1, "98% Cl 3p"], [14.3, 58.6, 2, "75% Rh 4d, 25% Cl 3p"], [14.4, 32.5, 1, "69% Cl 3p, 22% Rh 4d"], [15.5, 47.4, 1, "48% Rh 4d, 45% Cl 3p"], [24.7, 15.9, 3, "94% Cl 3s"], [25.3, 16.0, 1, "85% Cl 3s"], [57.8, 65.6, 3, "100% Rh 4p", "DFT's"], [59.5, 65.6, 2, "100% Rh 4p", "DFT's"], [61.5, 65.7, 1, "99% Rh 4p", "DFT's"], [91.4, 44.0, 1, "99% Rh 4s", "DFT's"], [93.5, 44.0, 1, "99% Rh 4s", "DFT's"]], "BEB_cross_section_Å²": {"12 eV": 0.297, "15 eV": 2.09, "20 eV": 5.13, "30 eV": 8.95, "50 eV": 11.9, "70 eV": 12.5, "100 eV": 12.1, "200 eV": 9.62, "500 eV": 5.68, "1000 eV": 3.45}, "its_peak": {"eV": 72, "Å²": 12.5}, "BEB_rate_coefficient_for_Maxwellian_electrons_m³_per_s": {"kT = 2 eV": 2.8e-16, "kT = 3 eV": 2.6e-15, "kT = 5 eV": 1.8e-14, "kT = 10 eV": 9.1e-14}, "agreement": "Its first level, at 10.38 eV, is 1% below ωB97M-V's vertical ionisation energy without its spin–orbit shift. Its peak is 14% above that on Hartree–Fock's levels, and its rate at kT = 3 eV is 29% above theirs."}, "in_ωB97M-V": {"dipole_moment_D": 0.0, "mean_polarisability_Å³": 9.97}, "atoms_in_ωB97X-D3(BJ)_Å": "Rh 0.000 0.000 0.000; Cl -1.861 0.442 1.094; Cl 1.861 -0.442 -1.094", "run_times": ["ωB97X-D3(BJ) relaxations of a neutral species, with its vibrations, and its single points in four functionals and with spin–orbit coupling, and its ions at that structure, its Hartree–Fock orbitals and its dipole in small fields, in PySCF (3 atoms): 562 s on 4 vCPUs (AMD EPYC).", "ωB97X-D3(BJ) single points of a neutral and its cation, with the neutral's Hartree–Fock orbitals and G0W0 levels, in PySCF (3 atoms): 54 s on 4 vCPUs (AMD EPYC)."]}